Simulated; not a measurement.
{"formula": "Ce2USe4", "space_group": "I-42d", "property": "plasma frequency and Fermi velocity", "method": {"name": "r²SCAN+rVV10", "program": "The DFT code and BoltzTraP2 26.3.1", "known_error": "In our tests on 28 metals, its plasma frequencies missed the measured ones by 13% in the median and were mostly too high, most of all in the magnets Fe and FeSn, at 1.7 and 2.6 times the measured."}, "notes": ["BoltzTraP2 interpolated the bands from 405 irreducible k-points. The sums over the Fermi surface are at 300 K, without spin–orbit coupling. The plasma frequency is Drude's, unscreened. All electrons are taken to have one mean free path λ, which isn't calculated. Correlations that make electrons heavier are left out.", "In reality an actinide's 5f bands are much changed by spin–orbit coupling and by correlation, which are left out, so these figures are only a rough guide wherever those bands reach the Fermi level.", "These are the figures of the magnetic order that is given, and can change much with that order.", "Where Ce's 4f states lie at the Fermi level, their correlation can make the real velocity and plasma frequency far lower.", "The remaining notes are on the crystal's structure and ground state.", "r²SCAN leaves the 4f electron of trivalent Ce at the Fermi level, which can make an insulator a metal. A partly filled 4f shell has several states in r²SCAN, and a calculation can end in one that is up to 0.1 eV per atom above the lowest.", "A partly filled 5f shell has several states in r²SCAN, and a calculation can end in one that is up to 0.1 eV per atom above the lowest, with another gap and another ranking of the magnetic orders.", "The ground state's moments on uranium are the spins alone, without the orbital moments that spin–orbit coupling brings. The real moments on uranium, and their order, may be quite different, or they may vanish.", "r²SCAN puts the filled 5f levels of uranium too high and the empty ones too low, which can close a gap, and then makes its magnetic order unreliable.", "r²SCAN+rVV10 can give a metal moments that are too large, or that the real one lacks, and can choose the wrong order."], "structure": {"cell": {"a": 8.939, "c": 8.895}, "sites": [["Ce", "8d", 0.3743, 0.25, 0.125], ["U", "4a", 0, 0, 0], ["Se", "16e", 0.0751, 0.1744, 0.2962]], "relaxed_in": "r²SCAN+rVV10", "starting_structure": "a calculated one from the Materials Project"}, "values": {"plasma_frequency_eV": 0.91, "rms_fermi_velocity_1e5_m_per_s": 1.04, "resistivity_times_mean_free_path_1e-16_ohm_m2": 69.6, "lowest_plasma_frequency_eV": 0.79, "highest_plasma_frequency_eV": 0.96, "resistivity_times_mean_free_path_along_best_axis_1e-16_ohm_m2": 62.6, "resistivity_times_mean_free_path_along_worst_axis_1e-16_ohm_m2": 89.6, "spin_polarisation_of_current_percent": 79}, "ground_state": {"method": "r²SCAN+rVV10", "program": "dft", "energy_above_hull_meV_per_atom": 3, "magnetic_order": "ferromagnetic"}, "notes_on_the_results": {"notes": ["The plasma frequency is 0.96 eV in the ab plane and 0.79 along c, with a root mean square of 0.91.", "The resistivity times λ is 62.6 × 10⁻¹⁶ Ω m² in the ab plane and 89.6 along c, with a harmonic mean of 69.6.", "The mean plasma frequency is 0.86 eV for the majority spin and 0.29 eV for the minority spin, which add in squares. In these sums the two spins have 0.72 and 0.01 states per eV and atom, with root-mean-square velocities of 1.00 and 2.35 × 10⁵ m/s. With one relaxation time, the current's spin polarisation is 79%, in favour of the majority spin."]}, "run_times": {"this_property": ["r²SCAN+rVV10 single point with band energies, 7 runs (14 atoms, 256 k-points, spin-polarised): from 3.1 min (bands at 66 k-points) to 18 min (bands at 320 k-points) on 16 vCPUs, summing to 84 min.", "BoltzTraP2, band interpolation and Boltzmann transport, 4 runs (14 atoms, 20 bands): from 5 s (163 irreducible k-points) to 7 s (405 irreducible k-points) on 4 vCPUs (AMD EPYC), summing to 25 s.", "Together these used 22 vCPU-hours."]}}